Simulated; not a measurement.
{"formula": "AgInS2", "space_group": "I-42d", "property": "relaxed structure and ground state", "method": {"name": "r²SCAN+D3", "program": "dft", "in_general": "The crystal is relaxed with density functional theory in a plane-wave PAW code, using r²SCAN+D3, with spin. That is r²SCAN, a meta-GGA functional, with the D3(BJ) correction for dispersion forces. DFT starts from a learned potential's guess (PET-MAD or PET-OMat) where that lies near the starting structure, and from the starting structure too where the guess goes far. A few collinear magnetic orders are tried wherever a moment survives, and the relaxation keeps the starting symmetry unless such an order lowers it. All this is at 0 K, for perfectly ordered crystals, without zero-point energy, spin–orbit coupling or a Hubbard U. D3 adds an attraction between pairs of atoms, whose strength goes by their elements and their numbers of neighbours. It is used with Becke–Johnson damping and without its three-body term. D4 has one, but its pair terms differ too, since they depend on charges and have other fitted numbers. In the binding between layers, chains or molecules, that difference outweighed the triples in about half of 38 crystals that we compared. For some elements the pairs' strength can change abruptly with the number of neighbours, which put steps of up to 75 meV per atom in the energies of their measured crystals as we scaled the cells. Such steps turned up with Cr, Mn, Fe, Co, Ni, Ge, Mo, Tc, Ru, Pd, In, Sn, W, Re, Tl and Pb, though seldom with some of them."}, "notes": ["The dispersion term of r²SCAN+D3 can change abruptly with an atom's number of neighbours. As we scaled measured crystals' cells, this put steps of up to 5 meV per atom in the energies of some with In. We didn't check this crystal or its elements' references for such a step. One could make its cell and energy wrong."], "structure": {"cell": {"a": 5.868, "c": 11.254}, "sites": [["Ag", "4a", 0, 0, 0], ["In", "4b", 0, 0, 0.5], ["S", "8d", 0.2608, 0.25, 0.125]], "relaxed_in": "r²SCAN+D3", "starting_structure": "a measured one from the Crystallography Open Database", "before_relaxation": {"space_group": "I-42d", "cell": {"a": 5.876, "c": 11.198}, "sites": [["Ag", "4a", 0, 0, 0], ["In", "4b", 0, 0, 0.5], ["S", "8d", 0.2639, 0.25, 0.125]]}}, "values": {"volume_Å3_per_atom": 24.22, "density_g_per_cm3": 4.92, "formation_energy_eV_per_atom": -0.562, "band_gap_eV": 0.84, "least_direct_gap_eV": 0.84, "magnetic_order": "none"}, "measured": ["Measured at an unlisted temperature: a = 5.876 Å and c = 11.198 Å (Vaipolin et al., Crystal Research and Technology, 1988; COD 1509402). The relaxed volume is 0.2% larger. In the measured cell, the relaxed fractional coordinates put every atom within 0.02 Å of its measured place."], "notes_on_the_results": {"notes": ["Relaxed AgInS₂: space group I-42d, 8 atoms in the primitive cell, 24.22 Å³ per atom, 4.92 g/cm³", "Neighbours: Ag has 4 S at 2.54 Å [AgS₄ tetrahedron]. In has 4 S at 2.47 Å [InS₄ tetrahedron]. S has 2 In at 2.47 Å and 2 Ag at 2.54 Å.", "Formation energy: −0.562 eV per atom, from fcc Ag (space group Fm-3m), fcc In (space group Fm-3m, not its usual form) and orthorhombic S₈ (space group Fddd).", "Magnetism: no moments survive from a start with parallel spins.", "Band gap (r²SCAN+D3): 0.84 eV, direct, at Γ."]}, "run_times": {"this_calculation": ["r²SCAN+D3 single point, 3 runs (8 atoms): from 15 s (256 k-points) to 20 s (200 k-points) on 4 vCPUs (Intel Xeon), summing to 54 s.", "r²SCAN+D3 relaxation (8 atoms, 5×5×5 k-mesh, 5 steps): 29 s on 4 vCPUs (Intel Xeon).", "r²SCAN+D3 single point with band energies, 2 runs (8 atoms, 147 k-points): 18 s (bands at 3 k-points) and 22 s (bands at 70 k-points) on 4 vCPUs (Intel Xeon).", "s-dftd3, D3 dispersion energies at several volumes (8 atoms): 1 s on 4 vCPUs (AMD EPYC).", "Together these used 8.3 vCPU-minutes."]}}